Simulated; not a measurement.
{"material": "GaN/In₀.₂₅Al₀.₁₈₇₅Ga₀.₅₆₂₅N on GaN(0001)", "family": "junctions of wurtzite nitrides and oxides", "design": {"substrate": "GaN", "face": "0001", "first": "GaN", "second": "In0.25Al0.1875Ga0.5625N"}, "junction": "GaN/In₀.₂₅Al₀.₁₈₇₅Ga₀.₅₆₂₅N on GaN(0001)", "substrate": "GaN", "face": "0001", "method": "VASP. Each layer is strained to the substrate's lattice and relaxed in r²SCAN+rVV10. Its band edges are HSE06's, plus the shift that spin–orbit coupling gives the valence edge in r²SCAN. A superlattice of the two, relaxed in r²SCAN, lines them up. An alloy's conduction edge is the centre of its lowest unfolded valley.", "check_against_measurements": {"summary": "Against ten measured wurtzite junctions, all with GaN or ZnO as one side, changes in the barrier for holes were worse than predicting none. That comes from ScAlN on GaN, which missed a second-hand value (Jin et al., 2020, as quoted by Lonergan et al., 2026) by 0.79 eV. Our DFT code gives the same barrier within 0.01, and the cause is unchecked. Scandium was left out of these rules after that was seen. The other nine missed by 0.07 on average, where their measured barriers average only 0.11 and none is over 0.25, so they miss the bar too. Of four barriers for electrons, two came out at about half the measured value, and one at over twice it. Larger barriers are unchecked, and the gaps weren't scored.", "properties": {"barrier for electrons": {"bar": "missed, with only four measured junctions against the six needed, which were 0.18 eV off on barriers that average 0.33", "least_change_taken_as_resolved": "0.35 eV"}, "barrier for holes": {"bar": "missed, with an error in a change of 0.25 eV, or 0.09 without one junction with scandium, where predicting no change has 0.17 and the bar is half of that", "least_change_taken_as_resolved": "0.35 eV"}}, "failed": {"barrier for holes, counting one junction with scandium, which was then left out of the family": "an error in a change of 0.25 eV, against a bar of 0.09 and 0.17 for predicting no change"}}, "limits": "The atoms are at rest and the interfaces abrupt. Each layer is taken as coherent and uniform, whether or not it could be grown so. This method's gaps are mostly too small, by up to about 0.3 eV in cubic III–V compounds, 0.5 in cubic II–VI ones and 0.9 in ZnO, so it can close a narrow gap that is really open. On this polar face the layers' polarisation gives them fields. The barriers are the steps at the interfaces, without those. An alloy's small cell can split its top valence bands without any strain, which lifts its valence edge. The small cell also mixes the valleys, so the conduction edge can lie 0.3 eV above the cell's lowest level, and is then uncertain by about 0.1. The line-up is the mean over two cuts of the alloy's cell, of which the first is shown.", "definition": "A barrier is the step in energy that a carrier meets in passing from the first layer into the second, as the mean of the superlattice's two interfaces. For electrons it is the second layer's conduction edge less the first's, and for holes the first layer's valence edge less the second's.", "barriers_eV": {"HSE06": {"electrons": -0.459, "holes": -0.083}, "HSE06 with spin–orbit coupling": {"electrons": -0.459, "holes": -0.079}}, "alignment_as_calculated": "of type I, with both carriers in the second layer, though its smaller barrier is near enough to zero for the method's error to change the type", "fields_along_0001_in_the_superlattices_layers_MV_per_cm": [2.0, -1.8], "first_layer": {"material": "GaN", "cell": "four atoms", "unstrained_a_by_Vegards_law_A": 3.182, "mean_strain_in_plane_percent": 0.0, "strain_along_growth_axis_percent": -0.0, "mean_tensile_stress_in_plane_GPa": 0.0, "mean_bond_lengths_A": {"Ga–N": 1.947}, "band_gap_eV": {"HSE06": 3.224, "HSE06 with spin–orbit coupling": 3.223}, "HSE06_valleys_above_conduction_edge_eV": {"Γ": [-0.0], "U": [2.18, 2.18, 2.18], "K": [3.11], "M": [3.15, 3.15, 3.15]}, "r2SCAN_splitting_of_top_two_valence_bands_eV": 0.004, "structure_before_relaxing": {"cell_A": [[3.182, 0.0, 0.0], [-1.591, 2.756, 0.0], [0.0, 0.0, 5.181]], "symbols": ["Ga", "N", "Ga", "N"], "positions_A": [[0.0, 1.837, 1.295], [0.0, 1.837, 3.238], [1.591, 0.919, 3.886], [1.591, 0.919, 0.648]]}, "structure_after_relaxing": {"cell_A": [[3.182, 0.0, 0.0], [-1.591, 2.756, 0.0], [0.0, 0.0, 5.181]], "symbols": ["Ga", "N", "Ga", "N"], "positions_A": [[0.0, 1.837, 1.291], [0.0, 1.837, 3.243], [1.591, 0.919, 3.881], [1.591, 0.919, 0.652]]}}, "second_layer": {"material": "In0.25Al0.1875Ga0.5625N", "cell": "one special quasirandom structure of 32 atoms", "unstrained_a_by_Vegards_law_A": 3.257, "mean_strain_in_plane_percent": -2.3, "strain_along_growth_axis_percent": 1.48, "mean_tensile_stress_in_plane_GPa": -9.5, "mean_bond_lengths_A": {"Al–N": 1.89, "Ga–N": 1.945, "In–N": 2.093}, "band_gap_eV": {"HSE06": 2.682, "HSE06 with spin–orbit coupling": 2.684}, "HSE06_valleys_above_conduction_edge_eV": {"Γ": [0.0], "U": [2.32, 2.29, 2.31], "K": [3.02], "M": [3.41, 3.47, 3.42]}, "r2SCAN_splitting_of_top_two_valence_bands_by_strain_and_the_cells_low_symmetry_eV": 0.11, "structure_before_relaxing": {"cell_A": [[6.364, 0.0, 0.0], [-3.182, 5.511, 0.0], [0.0, 0.0, 10.698]], "symbols": ["Al", "N", "Ga", "N", "In", "N", "Ga", "N", "Ga", "N", "Al", "N", "In", "N", "Ga", "N", "In", "N", "Ga", "N", "Ga", "N", "Ga", "N", "Ga", "N", "In", "N", "Al", "N", "Ga", "N"], "positions_A": [[0.0, 1.837, 1.337], [0.0, 1.837, 3.343], [1.591, 0.919, 4.012], [1.591, 0.919, 0.669], [0.0, 1.837, 6.687], [0.0, 1.837, 8.693], [1.591, 0.919, 9.361], [1.591, 0.919, 6.018], [-1.591, 4.593, 1.337], [-1.591, 4.593, 3.343], [0.0, 3.674, 4.012], [0.0, 3.674, 0.669], [-1.591, 4.593, 6.687], [-1.591, 4.593, 8.693], [0.0, 3.674, 9.361], [0.0, 3.674, 6.018], [3.182, 1.837, 1.337], [3.182, 1.837, 3.343], [4.773, 0.919, 4.012], [4.773, 0.919, 0.669], [3.182, 1.837, 6.687], [3.182, 1.837, 8.693], [4.773, 0.919, 9.361], [4.773, 0.919, 6.018], [1.591, 4.593, 1.337], [1.591, 4.593, 3.343], [3.182, 3.674, 4.012], [3.182, 3.674, 0.669], [1.591, 4.593, 6.687], [1.591, 4.593, 8.693], [3.182, 3.674, 9.361], [3.182, 3.674, 6.018]]}, "structure_after_relaxing": {"cell_A": [[6.364, 0.0, 0.0], [-3.182, 5.511, 0.0], [0.0, 0.0, 10.706]], "symbols": ["Al", "N", "Ga", "N", "In", "N", "Ga", "N", "Ga", "N", "Al", "N", "In", "N", "Ga", "N", "In", "N", "Ga", "N", "Ga", "N", "Ga", "N", "Ga", "N", "In", "N", "Al", "N", "Ga", "N"], "positions_A": [[-0.011, 1.825, 1.339], [-0.013, 1.869, 3.284], [1.591, 0.914, 3.962], [1.461, 0.899, 0.671], [0.01, 1.862, 6.7], [-0.004, 1.849, 8.819], [1.571, 0.921, 9.449], [1.686, 0.962, 5.887], [-1.597, 4.601, 1.313], [-1.482, 4.618, 3.271], [0.016, 3.69, 3.915], [0.004, 3.628, 0.714], [-1.522, 4.594, 6.762], [-1.579, 4.59, 8.873], [0.013, 3.673, 9.47], [0.151, 3.753, 5.802], [3.197, 1.84, 1.338], [3.2, 1.751, 3.42], [4.774, 0.894, 4.022], [4.904, 0.884, 0.609], [3.181, 1.801, 6.721], [3.167, 1.815, 8.724], [4.772, 0.893, 9.377], [4.699, 0.813, 5.999], [1.587, 4.612, 1.319], [1.483, 4.635, 3.251], [3.168, 3.709, 4.093], [3.164, 3.79, 0.596], [1.561, 4.585, 6.698], [1.545, 4.587, 8.632], [3.144, 3.683, 9.355], [3.072, 3.641, 6.206]]}}, "superlattice_before_relaxing": {"cell_A": [[6.364, 0.0, 0.0], [-3.182, 5.511, 0.0], [0.0, 0.0, 31.602]], "symbols": ["Ga", "N", "Ga", "N", "Ga", "N", "Ga", "N", "Ga", "N", "Ga", "N", "Ga", "N", "Ga", "N", "Ga", "N", "Ga", "N", "Ga", "N", "Ga", "N", "Ga", "N", "Ga", "N", "Ga", "N", "Ga", "N", "Ga", "N", "Ga", "N", "Ga", "N", "Ga", "N", "Ga", "N", "Ga", "N", "Ga", "N", "Ga", "N", "Al", "N", "Ga", "N", "In", "N", "Ga", "N", "Ga", "N", "Al", "N", "In", "N", "Ga", "N", "In", "N", "Ga", "N", "Ga", "N", "Ga", "N", "Ga", "N", "In", "N", "Al", "N", "Ga", "N", "Al", "N", "Ga", "N", "Ga", "N", "Al", "N", "In", "N", "Ga", "N", "Ga", "N", "In", "N"], "positions_A": [[0.0, 1.837, 1.291], [-0.0, 1.837, 3.243], [1.591, 0.919, 3.881], [1.591, 0.919, 0.652], [0.0, 1.837, 6.471], [-0.0, 1.837, 8.423], [1.591, 0.919, 9.062], [1.591, 0.919, 5.833], [0.0, 1.837, 11.652], [-0.0, 1.837, 13.604], [1.591, 0.919, 14.243], [1.591, 0.919, 11.014], [-1.591, 4.593, 1.291], [-1.591, 4.593, 3.243], [-0.0, 3.674, 3.881], [0.0, 3.674, 0.652], [-1.591, 4.593, 6.471], [-1.591, 4.593, 8.423], [-0.0, 3.674, 9.062], [0.0, 3.674, 5.833], [-1.591, 4.593, 11.652], [-1.591, 4.593, 13.604], [-0.0, 3.674, 14.243], [0.0, 3.674, 11.014], [3.182, 1.837, 1.291], [3.182, 1.837, 3.243], [4.773, 0.919, 3.881], [4.773, 0.919, 0.652], [3.182, 1.837, 6.471], [3.182, 1.837, 8.423], [4.773, 0.919, 9.062], [4.773, 0.919, 5.833], [3.182, 1.837, 11.652], [3.182, 1.837, 13.604], [4.773, 0.919, 14.243], [4.773, 0.919, 11.014], [1.591, 4.593, 1.291], [1.591, 4.593, 3.243], [3.182, 3.674, 3.881], [3.182, 3.674, 0.652], [1.591, 4.593, 6.471], [1.591, 4.593, 8.423], [3.182, 3.674, 9.062], [3.182, 3.674, 5.833], [1.591, 4.593, 11.652], [1.591, 4.593, 13.604], [3.182, 3.674, 14.243], [3.182, 3.674, 11.014], [-0.011, 1.825, 16.882], [-0.013, 1.869, 18.827], [1.591, 0.914, 19.505], [1.461, 0.899, 16.213], [0.01, 1.862, 22.243], [-0.004, 1.849, 24.361], [1.571, 0.921, 24.992], [1.686, 0.962, 21.43], [-1.597, 4.601, 16.855], [-1.482, 4.618, 18.813], [0.016, 3.69, 19.457], [0.004, 3.628, 16.257], [-1.522, 4.594, 22.305], [-1.579, 4.59, 24.416], [0.013, 3.673, 25.013], [0.151, 3.753, 21.344], [3.197, 1.84, 16.88], [3.2, 1.751, 18.963], [4.774, 0.894, 19.565], [4.904, 0.884, 16.152], [3.181, 1.801, 22.264], [3.167, 1.815, 24.266], [4.772, 0.893, 24.92], [4.699, 0.813, 21.542], [1.587, 4.612, 16.862], [1.483, 4.635, 18.793], [3.168, 3.709, 19.635], [3.164, 3.79, 16.138], [1.561, 4.585, 22.241], [1.545, 4.587, 24.175], [3.144, 3.683, 24.898], [3.072, 3.641, 21.749], [-0.011, 1.825, 27.588], [-0.013, 1.869, 29.533], [1.591, 0.914, 30.211], [1.461, 0.899, 26.919], [-1.597, 4.601, 27.561], [-1.482, 4.618, 29.519], [0.016, 3.69, 30.163], [0.004, 3.628, 26.963], [3.197, 1.84, 27.586], [3.2, 1.751, 29.669], [4.774, 0.894, 30.271], [4.904, 0.884, 26.858], [1.587, 4.612, 27.568], [1.483, 4.635, 29.499], [3.168, 3.709, 30.341], [3.164, 3.79, 26.845]]}, "superlattice_after_relaxing": {"cell_A": [[6.364, 0.0, 0.0], [-3.182, 5.511, 0.0], [0.0, 0.0, 31.602]], "symbols": ["Ga", "N", "Ga", "N", "Ga", "N", "Ga", "N", "Ga", "N", "Ga", "N", "Ga", "N", "Ga", "N", "Ga", "N", "Ga", "N", "Ga", "N", "Ga", "N", "Ga", "N", "Ga", "N", "Ga", "N", "Ga", "N", "Ga", "N", "Ga", "N", "Ga", "N", "Ga", "N", "Ga", "N", "Ga", "N", "Ga", "N", "Ga", "N", "Al", "N", "Ga", "N", "In", "N", "Ga", "N", "Ga", "N", "Al", "N", "In", "N", "Ga", "N", "In", "N", "Ga", "N", "Ga", "N", "Ga", "N", "Ga", "N", "In", "N", "Al", "N", "Ga", "N", "Al", "N", "Ga", "N", "Ga", "N", "Al", "N", "In", "N", "Ga", "N", "Ga", "N", "In", "N"], "positions_A": [[-0.01, 1.835, 1.253], [-0.006, 1.832, 3.213], [1.582, 0.909, 3.877], [1.569, 0.895, 0.61], [-0.004, 1.829, 6.477], [-0.0, 1.835, 8.424], [1.594, 0.919, 9.062], [1.584, 0.913, 5.826], [0.005, 1.848, 11.642], [0.009, 1.856, 13.582], [1.575, 0.923, 14.251], [1.599, 0.925, 11.013], [-1.572, 4.58, 1.296], [-1.581, 4.584, 3.241], [-0.006, 3.658, 3.895], [-0.01, 3.661, 0.52], [-1.599, 4.586, 6.466], [-1.594, 4.593, 8.416], [0.0, 3.677, 9.054], [-0.004, 3.665, 5.838], [-1.582, 4.598, 11.653], [-1.573, 4.602, 13.602], [0.007, 3.677, 14.268], [0.004, 3.682, 11.0], [3.171, 1.797, 1.283], [3.175, 1.811, 3.234], [4.769, 0.909, 3.876], [4.774, 0.895, 0.616], [3.179, 1.833, 6.463], [3.182, 1.838, 8.414], [4.77, 0.919, 9.063], [4.772, 0.913, 5.825], [3.185, 1.842, 11.674], [3.188, 1.846, 13.639], [4.805, 0.924, 14.241], [4.773, 0.925, 11.014], [1.554, 4.58, 1.296], [1.569, 4.583, 3.242], [3.176, 3.66, 3.852], [3.173, 3.663, 0.799], [1.592, 4.587, 6.466], [1.594, 4.593, 8.417], [3.182, 3.673, 9.066], [3.178, 3.667, 5.81], [1.59, 4.598, 11.653], [1.589, 4.6, 13.601], [3.191, 3.706, 14.242], [3.186, 3.678, 11.019], [0.008, 1.841, 16.885], [0.004, 1.882, 18.834], [1.606, 0.928, 19.514], [1.467, 0.904, 16.193], [0.014, 1.867, 22.245], [-0.008, 1.849, 24.368], [1.57, 0.922, 24.988], [1.693, 0.97, 21.441], [-1.573, 4.617, 16.87], [-1.464, 4.633, 18.828], [0.03, 3.701, 19.465], [0.01, 3.638, 16.237], [-1.518, 4.599, 22.305], [-1.583, 4.589, 24.421], [0.011, 3.673, 25.011], [0.158, 3.759, 21.354], [3.202, 1.844, 16.874], [3.211, 1.762, 18.964], [4.785, 0.904, 19.56], [4.924, 0.906, 16.174], [3.189, 1.809, 22.263], [3.167, 1.817, 24.273], [4.769, 0.893, 24.929], [4.705, 0.819, 21.544], [1.597, 4.623, 16.85], [1.491, 4.644, 18.791], [3.178, 3.721, 19.627], [3.196, 3.806, 16.176], [1.568, 4.591, 22.243], [1.547, 4.588, 24.182], [3.142, 3.682, 24.906], [3.077, 3.648, 21.747], [-0.016, 1.823, 27.585], [-0.018, 1.868, 29.528], [1.559, 0.899, 30.245], [1.451, 0.896, 26.917], [-1.601, 4.6, 27.555], [-1.481, 4.621, 29.512], [-0.015, 3.671, 30.187], [-0.004, 3.624, 26.963], [3.181, 1.828, 27.6], [3.17, 1.731, 29.693], [4.776, 0.901, 30.258], [4.892, 0.878, 26.875], [1.57, 4.603, 27.58], [1.453, 4.625, 29.527], [3.171, 3.71, 30.298], [3.154, 3.782, 26.863]]}, "run_times": ["r²SCAN+rVV10 relaxation of a strained layer in VASP, 2 runs (4 to 32 atoms): 84 to 1,766 s each on 16 vCPUs (AMD EPYC, Intel Xeon).", "r²SCAN and HSE06 levels of a strained layer in VASP, 2 runs (4 to 32 atoms): 319 to 1,980 s each on 16 vCPUs (AMD EPYC).", "r²SCAN levels of a strained layer, without and with spin–orbit coupling, in VASP, 2 runs (4 to 32 atoms): 88 to 762 s each on 16 vCPUs (AMD EPYC).", "r²SCAN relaxation of the superlattice in VASP, 2 runs (96 atoms): 2,422 to 3,178 s each on 60 vCPUs (AMD EPYC, Intel Xeon)."]}